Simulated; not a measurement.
{"film": "amorphous Sn–Zn oxide (Sn:Zn = 2:1)", "defect": "one added H", "series": "Added H atoms in amorphous Sn–Zn oxide (Sn:Zn = 2:1), from site to site", "method": "Plane-wave PAW DFT in our DFT code, at the one k-point (¼, ¼, ¼) and at the film's own fixed lattice. r²SCAN found the structures, with the middle of a smooth cutoff at 330 eV in the searches and then at 540 eV. HSE06, DD-PBE0 and HISS are single points at those structures, at 510 eV. DD-PBE0 has 1/ε∞ = 0.261 of exact exchange, by the film's calculated ε∞, and HISS is a double range-separated hybrid. An even number of electrons was relaxed without spin, and then tested for a lower magnetic state in r²SCAN, but in the hybrids only at saddles with a narrow gap. \"HSE06, relaxed\" is no single point, but has each structure converged again in HSE06. At each charge DFT relaxed starting structures about the site, and for a full shell that stayed there a learned potential proposed more. The lowest form at the site was taken, which needn't be the lowest in the cell. Where hops were searched, it then settled, step by step, into any lower minimum that it reaches with its electrons kept, either over less than 0.2 eV or, if that minimum is no hop away, by a way no higher than its lowest hop. Values are for the settled form unless they say otherwise. H was searched throughout one sphere, of radius 3.5 Å about an O, so its forms lie at different places. At +1 it's a hydroxyl. At −1 it was searched as H⁻ on metal, and separately as a hydroxyl beside two electrons that metals trap within 4.2 Å of the H, and a level takes the lower of those in each method unless it says otherwise. That second search mostly began by drawing two metals together as the O between them made way, or by making room for a lone pair on any Sn, Sb or Ge. It had no learned potential, hops or settling, so how fast its form arises is unknown, and charge 0 wasn't started from it. A formation energy has the Fermi level at the conduction edge, counts O from ½O₂ and H from ½H₂ at rest, and has Kumagai and Oba's correction for a charge's images. A level (q/q′) is the Fermi level at which those charges tie. Levels are counted from the same method's conduction edge in the perfect cell, with its atoms at rest, so a negative one is in the gap and a positive one in the band. That edge is at Γ, from a 2×2×2 mesh. Electrons that spread over more than a quarter of the atoms are the band's, and give no value. Atoms' shares and charges, lengths and harmonic wavenumbers are r²SCAN's. A free energy adds the ideal gas and three modes for each atom that comes or goes, and no other change in the film's vibrations or edges. To see whether the glass itself had relaxed, each full shell's form was undone, with any missing O put back in the best of up to 25 holes. A form one hop away wasn't, and may include such a gain. It's the end of one of the lowest few hops, and others may end lower. A metal counts as bonded to O and to H within 2.6 and 2.35 Å for Sn and 2.5 and 2.25 Å for Zn. A bond to O is broken or made if it passes that by 0.15 Å on both sides. Coordinates are in Å from the O, the vacant site, the H or the middle of two H.", "film's_making": "The film is modelled by 6 cubic and periodic cells of 152 atoms, with no surface and no hydrogen of their own. They're fully oxidised (Sn at +4, Zn at +2), so no cation dopes them, and they have no carriers. A learned potential cooled each from a melt, at 30 K/ps from 1,900 to 700 K, at no pressure. Its cations began mixed at random, and cells so small can't show whether they would separate. r²SCAN relaxed the cells to zero pressure, though a cube keeps a shear stress, mostly of 1 to 2 GPa, and aged them: it put a vacancy (neutral, and +2) or a proton at each O, or a hydride beside each metal atom, relaxed, undid that and relaxed again, and kept forms that were over 0.04 eV lower with no O–O or metal–metal bond. A wider search can still find lower ones. A sputtered or ALD film isn't made so, and its structure may differ.", "known_errors": "A random sample of defects was repeated, across some tens of amorphous oxides of In or Sn with various other cations. At the same structures, 34 r²SCAN levels differed in VASP by 0.03 eV, and 70 formation energies by 0.05 (root mean squares; 2 and 4% of the gap). From each method's conduction edge, 136 levels lay on average 0.53 eV higher in r²SCAN than in the RPA with G₀W₀'s edge, and 0.38 higher in HSE06 (20 and 14% of G₀W₀'s gap). DD-PBE0's and HISS's differed from the RPA's by 2 and 4% of it (root mean squares), though their gaps are 19 and 23% wider. None of those was a one-electron level, or that of a hydroxyl's own search. At 16 sites in ten oxides with other cations than In, Ga and Zn, about 50% more starts were added to r²SCAN's search for a hydroxyl at −1. Fourteen kept their energy within 0.05 eV. One came out 0.09 eV higher, and one 0.74 lower, which lowers its level by about a third of r²SCAN's gap. The following tests are of the same methods in amorphous In–Ga–Zn oxides. At 34 sites r²SCAN's search was repeated with twice the effort and another seed. Of their 60 forms, 49 kept their energy within 0.05 eV. Seven came out lower, by up to 0.4 eV (about 30% of r²SCAN's gap), and four higher, by up to 0.75. Forms in five compositions were relaxed again in cells eight times as large, in r²SCAN at the lower cutoff and with no new search. Some bare vacancies then gave their electrons to the band, and fell by 0.4 to 1.5 eV (30% of r²SCAN's gap or more), so the small cell can hold forms that a film wouldn't. They were all three neutral ones whose filled level lay within 0.3 eV of the conduction edge, three of 13 from there to 0.7, and seven of nine at +1 within 0.6, but none of 13 deeper forms. With electrons kept at the defect, 39 levels moved by 0.05 eV (root mean square; 4% of that gap), and 81 formation energies by 0.06, but 20 others, in which more than five atoms move over 0.5 Å, by 0.18 (15%). Those tests were made before the hydroxyl was searched at −1. With about twice the starts its energy stayed within 0.05 eV at 17 of 24 sites, fell at six, by up to 0.3 eV (about 25% of r²SCAN's gap), and rose at one, by 0.4. A site then also starts from the whole cell's other minima, which lowered about one in eight, by a median of 0.3 eV and up to 1.2. Others may be missed by as much. In cells eight times as large, 20 forms with two electrons trapped beside one H were relaxed again too. Five of the nine whose filled level lay over r²SCAN's conduction edge or within 0.3 eV of it gave them to the band, but none of 11 deeper ones. With their electrons kept, their levels moved by 0.05 eV (root mean square; 3% of r²SCAN's gap). With the hydroxyl, 13 r²SCAN levels differed in VASP by 0.02 eV (2% of the gap), and 11 lay on average 0.57 eV over the RPA's, HSE06's 0.36 over, DD-PBE0's 0.04 under and HISS's 0.06 over (19, 12, 1 and 2% of G₀W₀'s gap). The correction for images puts its whole charge at the H, which by a model of two point charges lowers its level by about 0.02 eV.", "lab_check": "Nothing that this method gives for defects in this film has been checked against measurements. Against six measured amorphous oxides with Sn or Mg, HSE06's gaps were on average 31% too narrow, and HISS's and DD-PBE0's 12 and 15% off (root mean squares). What follows is of the same method in oxides of In, Ga and Zn alone. We found no measured thermodynamic level or formation energy of this defect in an amorphous film, so those and their trends with composition are unchecked. r²SCAN and HSE06 make H a shallow donor in crystalline ZnO, In₂O₃ and β-Ga₂O₃, as H or muonium is observed to be, while DD-PBE0 and HISS put its (+1/−1) level 0.3 eV under β-Ga₂O₃'s conduction edge. In dense amorphous InGaZnO₄ each method makes the lowest H⁺ stabler than the lowest H⁻ up to the conduction edge, in all eight cells, and in HSE06 no neutral atom was stable at any of 58 sites, as measured carriers and muons imply. A hydroxyl beside two trapped electrons, which was searched after that check, is stabler than the cell's lowest H⁺ at the edge in one of them in DD-PBE0 and HISS, and in none in r²SCAN or HSE06. With no bar set, H⁻'s filled level there (at the 50 or so sites where it stood out from the valence band) was on average 27% shallower in HSE06 than a measured state that grows with H but may be OH's, and 3 to 6% deeper in HISS and DD-PBE0. Five of hydrogen's harmonic wavenumbers in crystalline ZnO and In₂O₃ were 5.3% from measured ones in r²SCAN (root mean square, with the stretches' anharmonicity taken out), which just misses our bar of 5%. HSE06's gap of amorphous InGaZnO₄ is 21% under measured ones, and DD-PBE0's and HISS's are 8 to 9% over.", "cell": {"atoms": "Sn38 Zn19 O95", "side_Å": 12.52, "film's_density_g/cm³": 6.33}, "site": "cell 2, site 141, an O that was chosen at random, apart from its cell's others", "cell's_gap_eV": {"r²SCAN": 1.11, "HSE06": 2.19, "DD-PBE0": 3.0, "HISS": 3.1, "HSE06, relaxed": 2.29}, "calculated_static_permittivity_in_the_correction": 14.4, "charges": [{"charge": "+1", "starting_structures": "62, of which 15 went to another place or bonding", "hydrogen_is": "a hydroxyl", "hydrogen": [{"nearest_O_Å": 0.976, "next_O_Å": 2.21, "between_those_O_Å": 3.06, "nearest_O's_metals": "Zn at 2.00 Å (4 O), Zn at 2.01 Å (4 O), Zn at 2.08 Å (5 O)", "Bader_charge_e": 0.61}], "from_the_chosen_site_Å": 0.98, "film's_change": {"furthest_move": "Zn by 1.17 Å", "move_over_0.5_Å": "2 Zn, 1 O and 1 Sn", "bonds_broken": "2 Sn–O and 2 Zn–O", "bonds_made": "2 Sn–O and 1 Zn–O"}, "atoms_within_3.5_Å_xyz": "H 0.00 0.00 0.00; O 0.35 0.30 -0.86; O -1.71 -0.99 1.00; Zn -1.08 -0.55 -1.99; Zn 1.26 2.04 -0.48; O 1.65 1.49 1.35; Zn 2.15 -0.38 -1.67; O -1.00 -2.35 -1.37; O 0.73 -0.54 2.83; O -2.78 0.16 -1.41; Sn 2.52 -0.30 1.83; O 3.21 -0.46 -0.09; Zn -1.16 -1.31 2.86; Sn -1.74 -2.98 0.41", "H's_wavenumbers_cm⁻¹": [3567, 954, 808], "formation_energy_eV": {"r²SCAN": -1.09, "HSE06": -0.91, "DD-PBE0": -0.55, "HISS": -0.49}, "of_which_the_images'_correction_in_r²SCAN_eV": 0.09, "to_add_for_a_free_energy_eV": {"for its H, against 0.05 bar of H₂": {"100 °C": 0.45}}}, {"charge": "0", "searched_without": "any start from the hydroxyl beside trapped electrons, which with one electron may be a form too, and the lowest", "starting_structures": "2, of which 2 gave electrons to the conduction band", "no_form": "r²SCAN found none here, and the hybrids weren't tried."}, {"charge": "−1", "searched_as": "H⁻ on metal", "starting_structures": "45, of which 1 went to another place or bonding and 11 gave electrons to the conduction band", "hydrogen_is": "H on metal", "hydrogen": [{"nearest_O_Å": 2.49, "its_metals": "Sn at 1.76 Å (5 O)", "Bader_charge_e": -0.4}], "from_the_chosen_site_Å": 3.42, "film's_change": {"furthest_move": "Zn by 0.68 Å", "move_over_0.5_Å": "1 Zn", "bonds_broken": "1 Zn–O"}, "atoms_within_3.5_Å_xyz": "H 0.00 0.00 0.00; Sn -0.83 1.24 -0.93; O -1.10 -2.18 -0.48; O -0.09 2.67 0.22; Zn 0.74 -2.64 -0.07; O 0.82 1.64 -2.18; O -2.80 0.43 -0.35; O -1.31 0.05 -2.56; O 2.37 1.64 0.14; Zn 2.89 -0.17 0.21; Sn -2.53 -1.26 -1.53; O -1.88 1.85 2.01; O 2.56 -2.16 0.28; O -2.22 -1.08 2.33; Sn 1.33 2.73 1.65; O 1.28 1.14 3.01", "H's_wavenumbers_cm⁻¹": [1697, 786, 594], "highest_filled_Kohn–Sham_level_with_over_8%_on_H,_where_near_or_over_the_valence_edge_eV": {"r²SCAN": -0.99, "HSE06": -1.87, "DD-PBE0": -2.66, "HISS": -2.69, "HSE06, relaxed": -1.82}, "formation_energy_eV": {"r²SCAN": 1.29, "HSE06": 1.33, "DD-PBE0": 0.98, "HISS": 1.09, "HSE06, relaxed": 1.25}, "of_which_the_images'_correction_in_r²SCAN_eV": 0.09, "to_add_for_a_free_energy_eV": {"for its H, against 0.05 bar of H₂": {"100 °C": 0.3, "250 °C": 0.42}}}, {"charge": "−1", "searched_as": "a hydroxyl beside two trapped electrons", "starting_structures": "122, of which 7 went to another place or bonding, 65 gave electrons to the conduction band and 15 trapped their charge elsewhere in the film. The structure given was relaxed from a minimum of another search in this cell", "hydrogen_is": "a hydroxyl", "hydrogen": [{"nearest_O_Å": 0.969, "next_O_Å": 2.58, "between_those_O_Å": 2.8, "nearest_O's_metals": "Sn at 2.20 Å (6 O), Zn at 2.21 Å (5 O), Zn at 2.24 Å (5 O)", "Bader_charge_e": 0.56}], "trapped_electrons": {"of_the_highest_filled_level": "Sn with 5 O has 17% (and gains 0.67 e), Sn with 5 O has 12% (and gains 0.48 e)", "closest_of_those_metals": "Sn–Sn at 3.05 Å, against 3.45 in the perfect film"}, "from_the_chosen_site_Å": 3.1, "film's_change": {"furthest_move": "O by 2.83 Å", "move_over_0.5_Å": "2 O", "bonds_broken": "3 Sn–O and 1 Zn–O", "bonds_made": "2 Sn–O and 2 Zn–O"}, "atoms_within_3.5_Å_xyz": "H 0.00 0.00 0.00; O 0.23 -0.09 -0.94; Zn 0.42 -2.29 -0.98; Zn 2.45 0.06 -0.69; O -0.66 2.48 -0.27; Sn -1.06 1.43 -1.88; O 1.00 1.40 2.13; O -2.32 -0.79 1.42; O 2.13 1.95 -0.73; O -1.49 -2.14 -1.47; O -2.84 0.64 -1.13; O 2.32 -2.03 -0.57; O 2.89 -0.26 1.20; O -0.33 -3.01 0.88; Zn 0.11 0.04 3.22; Sn 1.06 2.98 0.75", "H's_wavenumbers_cm⁻¹": [3702, 960, 540], "trapped_electrons'_Kohn–Sham_level_eV": {"r²SCAN": -0.29, "HSE06": -0.84, "DD-PBE0": -1.57, "HISS": -1.36, "HSE06, relaxed": -0.97}, "formation_energy_eV": {"r²SCAN": 0.21, "HSE06": 0.26, "DD-PBE0": -0.05, "HISS": 0.34, "HSE06, relaxed": 0.17}, "of_which_the_images'_correction_in_r²SCAN_eV": 0.06, "to_add_for_a_free_energy_eV": {"for its H, against 0.05 bar of H₂": {"100 °C": 0.44}}, "relaxed_at_+1,_in_r²SCAN_at_the_lower_cutoff": {"over_the_form_given_at_+1_eV": 0.74, "film's_furthest_atom_from_its_first_place_Å": 2.87}}], "level_(+1/−1)_from_the_conduction_edge_eV": {"r²SCAN": 0.65, "HSE06": 0.59, "DD-PBE0": 0.25, "HISS": 0.41}, "that_level_with_each_form_at_−1_eV": {"searched as H⁻ on metal": {"r²SCAN": 1.19, "HSE06": 1.12, "DD-PBE0": 0.77, "HISS": 0.79}, "searched as a hydroxyl beside two trapped electrons": {"r²SCAN": 0.65, "HSE06": 0.59, "DD-PBE0": 0.25, "HISS": 0.41}}, "stable_charge_at_the_conduction_edge,_before_any_hop": {"r²SCAN": "+1", "HSE06": "+1", "DD-PBE0": "+1", "HISS": "+1"}, "those_methods_agree_on_it": true, "notes": ["At charge +1, relaxing in HSE06 led to another structure, with a move of 0.6 Å, so that has no value.", "In the second form at −1, in r²SCAN, the highest filled level lies over the conduction edge or within 0.3 eV of it, so in a larger cell the band may take its electrons.", "In the second form at −1, the film doesn't go back once the defect is undone, but in r²SCAN stays 1.23 eV over where it began."], "note_on_the_runs": "A run of rough relaxations has up to four, with the time of all and the steps of the longest.", "run_times": ["rough r²SCAN relaxations of a search, in our DFT code, 67 runs (152 to 153 atoms): 56 to 1,539 s each on 4 vCPUs (AMD EPYC, AMD EPYC 9755, Intel Xeon).", "relaxations with a learned potential, and not DFT, 2 runs (153 atoms): 5 s each on one shared H100.", "r²SCAN relaxation and single point, in our DFT code, 5 runs (152 to 153 atoms): 161 to 500 s each on 8 vCPUs (AMD EPYC, AMD EPYC 9755, Intel Xeon).", "single points in HSE06, DD-PBE0, HISS, with the search for lower states, in our DFT code, 3 runs (152 to 153 atoms): 537 to 880 s each on 16 vCPUs (AMD EPYC).", "HSE06 relaxation and single point, in our DFT code, 3 runs (152 to 153 atoms): 331 to 429 s each on 16 vCPUs (AMD EPYC).", "r²SCAN force constants by finite differences, in our DFT code, 3 runs (153 atoms): 214 to 571 s each on 8 vCPUs (AMD EPYC, AMD EPYC 9755).", "the molecule H₂ in each method, in our DFT code (2 atoms): 115 s on 8 vCPUs (AMD EPYC 9755).", "single points in HSE06, DD-PBE0, HISS, with the search for lower states, in our DFT code (153 atoms): 39 s on one H100.", "HSE06 relaxation and single point, in our DFT code (153 atoms): 22 s on one H100.", "single points in r²SCAN, HSE06, DD-PBE0, HISS, with the search for lower states, in our DFT code (152 atoms): 1,984 s on 32 vCPUs (AMD EPYC).", "single points in HSE06, with the search for lower states, in our DFT code (152 atoms): 37 s on one H100."]}